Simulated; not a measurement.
{"formula": "Sc2Mg2CuAgAu2", "space_group": "P-4m2", "property": "surface energy and work function", "of": {"face": "(0 0 1)", "terminations": ["ScMg, with CuAu at 1.61 Å beneath it as cut", "AgAu, with ScMg at 1.70 Å beneath it as cut"]}, "method": {"name": "r²SCAN on a slab", "program": "dft", "known_error": "In our r²SCAN tests, work functions were 0.2 eV too low on average and up to 0.7 (37 faces of 16 crystals), and five elements' mean surface energies within 21% of measurement; compounds' are untested."}, "notes": ["The surface stress is rough: in our test on one face of a metal, it went from 0.8 to 1.9 N/m with the mesh and the thickness.", "The cut breaks 9.3 Mg–Ag (2.87 Å), 9.3 Mg–Au (2.87 Å), 9.3 Sc–Ag (2.89 Å), 9.3 Sc–Au (2.89 Å), 4.6 Ag–Au (3.31 Å) and 4.6 Cu–Au (3.31 Å) bonds per nm², for the two new faces together.", "The slab's two sides differ, so its energy and stress are their means, and any pair of numbers is in the order of the terminations.", "The slab is bare and stoichiometric. A learned potential (PET-OMat) chose its cut and starting positions, from which r²SCAN relaxed it, with its middle held. A reconstruction may have been missed, and no other thickness was tried.", "The values leave out spin–orbit coupling."], "values": {"mean_surface_energy_J_per_m2": 1.34, "work_function_eV": [3.37, 4.27], "mean_tensile_surface_stress_averaged_over_directions_N_per_m": 1.3, "outer_atoms_move_out_from_slab_middle_A": [{"Mg": -0.04, "Sc": -0.08}, {"Ag": 0.1, "Au": -0.19}]}, "structure": {"cell": {"a": 4.65, "c": 6.613}, "sites": [["Sc", "2g", 0, 0.5, 0.2407], ["Mg", "2g", 0, 0.5, 0.7545], ["Cu", "1a", 0, 0, 0], ["Ag", "1c", 0.5, 0.5, 0.5], ["Au", "1b", 0.5, 0.5, 0], ["Au", "1d", 0, 0, 0.5]], "relaxed_in": "r²SCAN", "starting_structure": "a calculated one from the Open Quantum Materials Database", "slab": {"atoms": 16, "thickness_A": 13.2, "surface_cell": {"a": 4.65, "b": 4.65, "gamma": 90.0}}}, "ground_state": {"method": "r²SCAN", "program": "dft", "energy_above_hull_meV_per_atom": 16, "magnetic_order": "none"}, "notes_on_the_results": {"notes": ["Another cut of this face gives 1.39 J/m²."]}, "run_times": {"this_property": ["The learned potential PET-OMat, first guess at the structure, which DFT may not use (8 atoms): 8 s on 4 vCPUs (AMD EPYC).", "The learned potential PET-OMat, screening and relaxations of candidate slabs, 4 runs (at most 112 atoms): from 22 s (1 face) to 3.2 min (13 faces) on 16 vCPUs (AMD EPYC), summing to 4.7 min.", "r²SCAN relaxation in a fixed cell, 5 runs (cell with vacuum): from 31 s (16 atoms, 64 k-points, 4 steps) to 2.0 min (32 atoms, 36 k-points, 4 steps) on 16 vCPUs (Intel Xeon), summing to 6.4 min.", "r²SCAN single point, 7 runs: from 24 s (16 atoms, 144 k-points, cell with vacuum) to 3.4 min (48 atoms, 42 k-points, cell with vacuum) on 16 vCPUs (Intel Xeon), summing to 11 min.", "r²SCAN single point, 3 runs (8 atoms): from 77 s to 3.2 min (both of those: 1,512 k-points) on 4 vCPUs (Intel Xeon), summing to 5.9 min.", "Together these used 6.3 vCPU-hours.", "These runs were for 5 cuts of its faces together."]}}